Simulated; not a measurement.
{"formula": "BaPd2Si", "space_group": "Pnma", "property": "plasma frequency and Fermi velocity", "method": {"name": "r²SCAN", "program": "The DFT code and BoltzTraP2 26.3.1", "known_error": "In our tests on 28 metals, its plasma frequencies missed the measured ones by 13% in the median and were mostly too high, most of all in the magnets Fe and FeSn, at 1.7 and 2.6 times the measured."}, "notes": ["BoltzTraP2 interpolated the bands from 4641 irreducible k-points. The sums over the Fermi surface are at 300 K, without spin–orbit coupling. The plasma frequency is Drude's, unscreened. All electrons are taken to have one mean free path λ, which isn't calculated. Correlations that make electrons heavier are left out."], "structure": {"cell": {"a": 7.414, "b": 4.489, "c": 11.173}, "sites": [["Ba", "4c", 0.1571, 0.25, 0.1288], ["Pd", "4c", 0.097, 0.25, 0.4435], ["Pd", "4c", 0.1465, 0.25, 0.8056], ["Si", "4c", 0.45, 0.25, 0.8666]], "relaxed_in": "r²SCAN", "starting_structure": "a calculated one from the Open Quantum Materials Database"}, "values": {"plasma_frequency_eV": 1.76, "rms_fermi_velocity_1e5_m_per_s": 3.24, "resistivity_times_mean_free_path_1e-16_ohm_m2": 55.5, "lowest_plasma_frequency_eV": 1.42, "highest_plasma_frequency_eV": 2.29, "resistivity_times_mean_free_path_along_best_axis_1e-16_ohm_m2": 34.8, "resistivity_times_mean_free_path_along_worst_axis_1e-16_ohm_m2": 86.2}, "ground_state": {"method": "r²SCAN", "program": "dft", "energy_above_hull_meV_per_atom": 4, "magnetic_order": "none"}, "notes_on_the_results": {"notes": ["The plasma frequency is 2.29 eV along b, 1.44 along a and 1.42 along c, with a root mean square of 1.76. On their own k-mesh, these sums have 0.26 states per eV and atom at the Fermi level.", "The resistivity times λ is 34.8 × 10⁻¹⁶ Ω m² along b, 72.6 along c and 86.2 along a, with a harmonic mean of 55.5."]}, "run_times": {"this_property": ["r²SCAN single point with band energies, 18 runs (16 atoms, 126 k-points): from 13 s (bands at 48 k-points) to 62 s (bands at 774 k-points) on 16 vCPUs, summing to 12 min.", "BoltzTraP2, band interpolation and Boltzmann transport, 5 runs (16 atoms, 8 bands): from 2 s (48 irreducible k-points) to 16 s (1,736 irreducible k-points) on 4 vCPUs (AMD EPYC), summing to 28 s.", "BoltzTraP2, band interpolation and Boltzmann transport (16 atoms, 8 bands, 4,641 irreducible k-points): 89 s on 32 vCPUs (AMD EPYC).", "Together these used 4.1 vCPU-hours."]}}